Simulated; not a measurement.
{"formula": "Ce2Ir5B4", "space_group": "Fmmm", "property": "relaxed structure and formation energy", "method": {"name": "r²SCAN", "program": "our DFT code", "known_error": "On alloys and other crystals with few anions or none in our tests, it missed measured formation enthalpies by 0.05 eV per atom and volumes by 1.5% on average. Its competing phases and elements may have used any of our builds. Put on one zero, their energies agreed within 0.13 meV per atom in nine of ten, but about one magnetic run in fifty ended in another state."}, "notes": ["A learned potential took the relaxation's first steps, and DFT finished it. No distortion of lower symmetry was looked for, except any that an order of spins or orbitals brings, so the crystal may be unstable against one.", "The values with spin–orbit coupling rest on a further run, with no atom moved and the spins started along c. All the others leave it out. In our tests on six compounds, our DFT code and VASP differed by 0.01 eV per atom on average in the coupling's effect on the formation energy.", "The hull is built from a list of measured and predicted phases of these elements, in the same method. Most of those were relaxed by a learned potential and then loosely by DFT, which in a few left the potential's cell as it was.", "In our tests the cohesive energies of 22 transition metals missed by 0.4 eV per atom on average, and a compound carries its elements' errors in proportion.", "The states at the Fermi level are averaged over about 0.1 eV.", "A label such as Ir1 counts that element's sites, in the structure's order.", "The formation energy is relative to fcc Ce, fcc Ir and α-rhombohedral B.", "Our list of phases has no other structure of this formula, so none was compared.", "r²SCAN leaves the 4f electron of trivalent Ce at the Fermi level, which can make an insulator a metal. A partly filled 4f shell has several states in r²SCAN, and a calculation can end in one that is up to 0.1 eV per atom above the lowest.", "r²SCAN can give a metal moments that are too large, or that the real one lacks, and can choose the wrong order.", "The moment on Ce is the spin alone, without the orbital moment, which opposes the spin and is usually larger."], "values": {"formation_energy_eV_per_atom": -0.806, "energy_above_hull_meV_per_atom": 0, "cohesive_energy_eV_per_atom": 7.02, "band_gap_eV": 0.0, "states_at_fermi_level_per_eV_per_atom": 0.51, "unenhanced_sommerfeld_coefficient_mJ_per_K2_per_mol_of_atoms": 1.19, "density_g_per_cm3": 13.71, "volume_Å3_per_atom": 14.15, "magnetic_order": "ferromagnetic", "kind_of_order_is_decided_in_this_method": true, "net_moment_μB_per_formula_unit": 2.06, "formation_energy_with_spin_orbit_eV_per_atom": -0.791, "band_gap_with_spin_orbit_eV": 0.0, "states_at_fermi_level_with_spin_orbit_per_eV_per_atom": 0.5, "dimensions_of_bonding": 3, "is_polar": false, "nearest_neighbours_Å": {"Ir–B": 2.13, "Ce–B": 3.04}, "neighbours": {"Ce": "8 B (2 at 3.04, 4 at 3.18 and 2 at 3.40 Å), 10 Ir (4 at 3.11, 2 at 3.18 and 4 at 3.25 Å) and 3 Ce (1 at 3.14 and 2 at 3.74 Å)", "Ir1": "4 B at 2.17 Å, 4 Ir at 2.85 Å and 4 Ce at 3.18 Å", "Ir2": "4 B at 2.23 Å, 6 Ir (2 at 2.76, 2 at 2.83 and 2 at 2.85 Å) and 4 Ce at 3.25 Å", "Ir3": "4 B at 2.13 Å, 4 Ir (2 at 2.76 and 2 at 2.83 Å) and 4 Ce at 3.11 Å", "B": "5 Ir (2 at 2.13, 1 at 2.17 and 2 at 2.23 Å) and 3 Ce (1 at 3.04 and 2 at 3.18 Å)"}, "lowest_mixture_of_other_formulas": [{"formula": "CeIr3B2", "space_group": "P6/mmm", "share_of_atoms": 0.545, "formation_energy_eV_per_atom": -0.751, "structure_is_from": "the Materials Project"}, {"formula": "CeIr2B2", "space_group": "Fddd", "share_of_atoms": 0.455, "formation_energy_eV_per_atom": -0.826, "structure_is_from": "the Materials Project"}], "energy_above_that_mixture_meV_per_atom": -20}, "structure": {"cell": {"a": 5.523, "b": 9.952, "c": 11.325}, "sites": [["Ce", "8i", 0, 0, 0.3614], ["Ir", "4a", 0, 0, 0], ["Ir", "8e", 0.25, 0.25, 0], ["Ir", "8f", 0.25, 0.25, 0.25], ["B", "16m", 0, 0.1586, 0.1317]], "relaxed_in": "r²SCAN", "before_relaxation": {"source": "a calculated one from the Alexandria database", "space_group": "Fmmm", "cell": {"a": 5.536, "b": 9.976, "c": 11.367}, "sites": [["Ce", "8i", 0, 0, 0.362], ["Ir", "4a", 0, 0, 0], ["Ir", "8e", 0.25, 0.25, 0], ["Ir", "8f", 0.25, 0.25, 0.25], ["B", "16m", 0, 0.1564, 0.1329]]}}, "notes_on_the_results": {"notes": ["The relaxed crystal is itself among the listed phases, one from Alexandria."]}, "run_times": {"relaxation_and_ground_state": ["The learned potential PET-MAD, first guess at the structure, which DFT may not use (11 atoms): 10 s on 4 vCPUs (Intel Xeon).", "Our DFT code, r²SCAN single point, 4 runs (11 atoms): from 7 s (240 k-points, light settings) to 13 s (256 k-points, spin-polarised, light settings) on 4 vCPUs, summing to 46 s.", "Our DFT code, r²SCAN single point, 9 runs (spin-polarised): from 14 s (22 atoms, 120 k-points, light settings) to 90 s (22 atoms, 384 k-points) on 16 vCPUs, summing to 4.9 min.", "Our DFT code, r²SCAN relaxation, 3 runs (spin-polarised): from 23 s (22 atoms, 144 k-points, 6 steps) to 2.3 min (22 atoms, 384 k-points, 4 steps) on 16 vCPUs, summing to 3.2 min.", "Our DFT code, r²SCAN single point (11 atoms, 240 k-points, spin-polarised, light settings): 44 s on 4 vCPUs (AMD EPYC).", "Our DFT code, r²SCAN single point, 3 runs (22 atoms, 120 k-points, spin-polarised, light settings): 28 to 85 s each on 16 vCPUs (Intel Xeon), summing to 2.5 min.", "Our DFT code, r²SCAN single point with band energies (11 atoms, 768 k-points, bands at 258 k-points, spin-polarised): 31 s on 16 vCPUs (Intel Xeon).", "Our DFT code, r²SCAN single point with density of states (11 atoms, 162 k-points, 1,296-point k-mesh for the density of states, spin-polarised): 27 s on 16 vCPUs (Intel Xeon).", "Our DFT code, r²SCAN+SOC single point with density of states (11 atoms, 162 k-points, 1,296-point k-mesh for the density of states): 1.7 min on 16 vCPUs (Intel Xeon).", "Together these used 3.6 vCPU-hours."]}}